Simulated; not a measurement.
{"formula": "La6Ga2Si", "space_group": "Immm", "property": "relaxed structure and formation energy", "method": {"name": "r²SCAN", "program": "dft", "known_error": "On alloys and other crystals with few anions or none in our tests, it missed measured formation enthalpies by 0.05 eV per atom and volumes by 1.5% on average. Its competing phases and elements may have used any of our builds. Put on one zero, their energies agreed within 0.13 meV per atom in nine of ten, but about one magnetic run in fifty ended in another state."}, "notes": ["A learned potential took the relaxation's first steps, and DFT finished it. No distortion of lower symmetry was looked for, except any that an order of spins or orbitals brings, so the crystal may be unstable against one.", "The hull is built from a list of measured and predicted phases of these elements, in the same method. Most of those were relaxed by a learned potential and then loosely by DFT, which in a few left the potential's cell as it was.", "The states at the Fermi level are averaged over about 0.1 eV.", "A label such as La1 counts that element's sites, in the structure's order.", "The formation energy is relative to double hcp La, α-Ga and diamond Si.", "Our list of phases has no other structure of this formula, so none was compared."], "structure": {"cell": {"a": 9.988, "b": 10.414, "c": 10.675}, "sites": [["La", "8l", 0, 0.3064, 0.2488], ["La", "8m", 0.2123, 0, 0.1681], ["La", "8n", 0.2617, 0.3293, 0], ["Ga", "4g", 0, 0.1338, 0], ["Ga", "4i", 0, 0, 0.3807], ["Si", "2b", 0, 0.5, 0.5], ["Si", "2d", 0.5, 0, 0.5]], "relaxed_in": "r²SCAN", "before_relaxation": {"source": "a calculated one from the Alexandria database", "space_group": "Immm", "cell": {"a": 9.995, "b": 10.366, "c": 10.621}, "sites": [["La", "8l", 0, 0.3072, 0.2536], ["La", "8m", 0.2141, 0, 0.1667], ["La", "8n", 0.261, 0.3285, 0], ["Ga", "4g", 0, 0.1371, 0], ["Ga", "4i", 0, 0, 0.3783], ["Si", "2b", 0, 0.5, 0.5], ["Si", "2d", 0.5, 0, 0.5]]}}, "values": {"formation_energy_eV_per_atom": -0.452, "energy_above_hull_meV_per_atom": 82, "cohesive_energy_eV_per_atom": 4.22, "band_gap_eV": 0.0, "states_at_fermi_level_per_eV_per_atom": 0.91, "unenhanced_sommerfeld_coefficient_mJ_per_K2_per_mol_of_atoms": 2.15, "density_g_per_cm3": 5.99, "volume_Å3_per_atom": 30.84, "magnetic_order": "none", "dimensions_of_bonding": 3, "is_polar": false, "nearest_neighbours_Å": {"Ga–Ga": 2.55, "La–Ga": 3.11, "La–Si": 3.16}, "neighbours": {"La1": "2 Ga at 3.21 and 3.49 Å, 2 Si at 3.33 and 3.36 Å and 9 La at 3.62 to 4.03 Å", "La2": "3 Ga at 3.11 Å, 1 Si at 3.39 Å and 9 La at 3.59 to 3.97 Å", "La3": "1 Si at 3.16 Å, 3 Ga (2 at 3.23 and 1 at 3.31 Å) and 9 La at 3.55 to 3.97 Å", "Ga1 and Ga2": "1 Ga at 2.55 to 2.79 Å and 8 La at 3.11 to 3.49 Å", "Si1": "8 La (4 at 3.36 and 4 at 3.39 Å)", "Si2": "8 La (4 at 3.16 and 4 at 3.33 Å)"}, "shortest_distances_of_other_pairs_Å": {"Ga–Si": 3.81}, "lowest_mixture_of_other_formulas": [{"formula": "La5Ga3", "space_group": "P4/ncc", "share_of_atoms": 0.37, "formation_energy_eV_per_atom": -0.557, "structure_is_from": "the Materials Project"}, {"formula": "La3Ga", "space_group": "P2_1/c", "share_of_atoms": 0.333, "formation_energy_eV_per_atom": -0.38, "structure_is_from": "our own calculations"}, {"formula": "La5Si3", "space_group": "I4/mcm", "share_of_atoms": 0.296, "formation_energy_eV_per_atom": -0.676, "structure_is_from": "the Materials Project"}], "energy_above_that_mixture_meV_per_atom": 82}, "notes_on_the_results": {"notes": ["No lower state came from starting with parallel or opposed spins."]}, "run_times": {"relaxation_and_ground_state": ["The learned potential PET-MAD, first guess at the structure, which DFT may not use (18 atoms): 10 s on 4 vCPUs (AMD EPYC).", "r²SCAN single point, 2 runs (18 atoms): 48 s (72 k-points, light settings) and 3.1 min (3×3×3 k-mesh, spin-polarised) on 4 vCPUs (Intel Xeon).", "r²SCAN single point, 16 runs (18 atoms): from 23 s to 2.6 min (both of those: 72 k-points, spin-polarised, light settings) on 16 vCPUs (Intel Xeon), summing to 17 min.", "r²SCAN relaxation (18 atoms, 72 k-points, 6 steps): 34 s on 16 vCPUs (Intel Xeon).", "r²SCAN single point with band energies (18 atoms, 96 k-points, bands at 90 k-points): 41 s on 16 vCPUs (Intel Xeon).", "Together these used 5.2 vCPU-hours."]}}